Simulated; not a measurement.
{"formula": "LaRuGa6", "space_group": "P4/mmm", "property": "Bader charges", "method": {"name": "r²SCAN, with Bader's analysis of the density", "program": "our DFT code", "known_error": "In our tests on over 100 crystals, our DFT code's and VASP's mean charges of an element differed by 0.01 e in the median, and by about 0.3 e at most, in perchlorates, where our DFT code's match a calculation with all the electrons."}, "notes": ["Sites are numbered by element in the order of the structure's list, and are given only where an element's atoms differ by 0.05 e or more.", "A Bader charge is not an oxidation state: in a salt it's usually smaller, and in an alloy it also counts how the atoms share the space.", "Our own script averages the atoms' charges, and gives any maximum of the density on a bond between two like atoms of a non-metal or metalloid to those atoms.", "Electrons between the atoms, as in an electride, count as an atom's unless the density has a maximum there."], "structure": {"cell": {"a": 4.291, "c": 8.18}, "sites": [["La", "1a", 0, 0, 0], ["Ru", "1b", 0, 0, 0.5], ["Ga", "2h", 0.5, 0.5, 0.1478], ["Ga", "4i", 0, 0.5, 0.3348]], "relaxed_in": "r²SCAN", "starting_structure": "a calculated one from the Open Quantum Materials Database"}, "values": {"mean_charges_e": {"La": 1.44, "Ru": -0.96, "Ga": -0.08}, "charges_of_unlike_sites_e": {"Ga1": -0.58, "Ga2": 0.17}, "mean_basin_volumes_Å3": {"La": 23.0, "Ru": 20.3, "Ga": 17.9}}, "ground_state": {"method": "r²SCAN", "program": "our DFT code", "energy_above_hull_meV_per_atom": 75, "magnetic_order": "none"}, "run_times": {"this_property": ["Our DFT code, r²SCAN single point with Bader charges (8 atoms, 576 k-points): 35 s on 4 vCPUs (Intel Xeon)."]}}